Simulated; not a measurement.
{"formula": "Pd3Zn2Si", "space_group": "Cmmm", "property": "band gap", "method": {"name": "HSE06, without phonons or spin–orbit coupling", "program": "dft", "known_error": "In our tests HSE06 closed several narrow gaps, of up to 0.3 eV, and an optical one of 0.75 eV. A zero can also be false where the real crystal has a lower symmetry."}, "values": {"band_gap_eV": 0.0}, "structure": {"cell": {"a": 4.201, "b": 12.637, "c": 6.274}, "sites": [["Pd", "4k", 0, 0, 0.2563], ["Pd", "8n", 0, 0.3267, 0.2724], ["Zn", "2b", 0.5, 0, 0], ["Zn", "2c", 0.5, 0, 0.5], ["Zn", "4i", 0, 0.1665, 0], ["Si", "4j", 0, 0.1587, 0.5]], "relaxed_in": "r²SCAN", "starting_structure": "a calculated one from the Alexandria database"}, "ground_state": {"method": "r²SCAN", "program": "dft", "energy_above_hull_meV_per_atom": 50, "band_gap_eV": 0.0, "magnetic_order": "none"}, "run_times": {"this_property": ["HSE06 single point with band energies (12 atoms, 135 k-points, bands at 9 k-points): 41 s on 16 vCPUs (AMD EPYC)."]}}